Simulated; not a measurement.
{"formula": "Ni14RuGa", "space_group": "Amm2", "property": "Bader charges", "method": {"name": "r²SCAN, with Bader's analysis of the density", "program": "our DFT code", "known_error": "In our tests on over 100 crystals, our DFT code's and VASP's mean charges of an element differed by 0.01 e in the median, and by about 0.3 e at most, in perchlorates, where our DFT code's match a calculation with all the electrons."}, "notes": ["Sites are numbered by element in the order of the structure's list, and are given only where an element's atoms differ by 0.05 e or more.", "A Bader charge is not an oxidation state: in a salt it's usually smaller, and in an alloy it also counts how the atoms share the space.", "Our own script averages the atoms' charges, and gives any maximum of the density on a bond between two like atoms of a non-metal or metalloid to those atoms.", "Electrons between the atoms, as in an electride, count as an atom's unless the density has a maximum there.", "The remaining notes are on the crystal's structure and ground state.", "r²SCAN can give a metal moments that are too large, or that the real one lacks, and can choose the wrong order."], "caution": "The crystal's structure or ground state is in some doubt; see the notes after the results.", "structure": {"cell": {"a": 8.137, "b": 4.982, "c": 8.649}, "sites": [["Ni", "2a", 0, 0, 0], ["Ni", "2a", 0, 0, 0.4994], ["Ni", "4c", 0.2463, 0, 0.1659], ["Ni", "4c", 0.2476, 0, 0.6666], ["Ni", "4d", 0, 0.2498, 0.7484], ["Ni", "4e", 0.5, 0.2476, 0.0814], ["Ni", "8f", 0.2453, 0.2503, 0.4173], ["Ru", "2b", 0.5, 0, 0.3311], ["Ga", "2b", 0.5, 0, 0.8314]], "relaxed_in": "r²SCAN", "starting_structure": "a calculated one from the Alexandria database"}, "values": {"mean_charges_e": {"Ni": -0.01, "Ru": -0.24, "Ga": 0.44}, "charges_of_unlike_sites_e": {"Ni1": -0.04, "Ni2": 0.02, "Ni3": 0.01, "Ni4": 0.01, "Ni5": -0.01, "Ni6": -0.06, "Ni7": -0.02}, "mean_basin_volumes_Å3": {"Ni": 10.8, "Ru": 14.1, "Ga": 10.6}}, "ground_state": {"method": "r²SCAN", "program": "our DFT code", "energy_above_hull_meV_per_atom": 65, "magnetic_order": "ferromagnetic"}, "notes_on_the_results": {"notes": ["The remaining notes are on the crystal's structure and ground state.", "The ground state leaves out spin–orbit coupling, which is strong on Ru, and can change or remove the moments, and with them the order and any gap."]}, "run_times": {"this_property": ["Our DFT code, r²SCAN single point with Bader charges (16 atoms, 1,296 k-points, spin-polarised): 8.3 min on 16 vCPUs (Intel Xeon)."]}}